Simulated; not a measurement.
{"formula": "WMoRh6", "space_group": "P-6m2", "property": "optical response and colour of a metal", "method": {"name": "r²SCAN", "program": "dft", "known_error": "In our tests on 21 metals, its reflectance near 633 nm missed the measured one by 4 percentage points in the median, but by 19 to 28 in copper, TiN and AuAl₂, and in an earlier test by 38 in VN."}, "notes": ["The spectrum is that of independent particles, without local fields or spin–orbit coupling. The free electrons' damping isn't calculated, but taken as 0.1 eV. The transitions between bands are smeared by 0.1 eV, and their lifetimes, which would smooth peaks and dips, are left out.", "A reflectance is a flat surface's at normal incidence, and the colour is that of its mirror reflection in daylight. They and ε are means over polarisations. The film is free-standing and has that mean ε, and the sunlight is AM1.5G. The sphere is far smaller than the wavelength, and a value for a range is a mean over photon energy.", "The lowest plasmon is taken as the first energy at which ε₁ rises through zero with an ε₂ under 2, or under 5 if that zero is sharp. The strongest peak of energy loss can lie far higher. Over 8 eV ε₁ often grazes zero, so the plasmon can be many eV wide, and another zero could have counted. Its energy hasn't been tested against measurement."], "values": {"unscreened_plasma_energy_of_free_electrons_eV": 4.68, "least_unscreened_plasma_energy_over_polarisations_eV": 4.59, "polarisation_of_plasmon_and_onset": "none, as they are those of the mean ε", "lowest_plasmon_eV": 10.1, "interband_onset_eV": null, "reflectance_percent": {"450 nm": 71, "550 nm": 67, "633 nm": 65, "650 nm": 65}, "permittivity_at_633_nm": {"ε1": 12, "ε2": 52}, "interband_ε2": {"0.5 eV": 59, "0.75 eV": 50, "1 eV": 43, "1.25 eV": 38, "1.5 eV": 48, "2 eV": 51, "3 eV": 36, "5 eV": 8.9}, "colour_CIELAB": {"L*": 85, "a*": 0, "b*": -3, "C*": 3}, "sunlight_absorbed_by_an_opaque_piece_percent": 34, "daylight_through_a_10_nm_film_percent": 6, "width_of_hyperbolic_range_eV": 0.0, "absorption_of_a_small_sphere_in_water_um2_per_um3": {"400 to 700 nm": 5.3, "700 to 1350 nm": 2.5}, "mean_interband_ε2_from_800_to_2500_nm": 46}, "structure": {"cell": {"a": 5.462, "c": 4.341}, "sites": [["W", "1a", 0, 0, 0], ["Mo", "1d", "1/3", "2/3", 0.5], ["Rh", "3j", 0.4995, 0.5005, 0], ["Rh", "3k", 0.8333, 0.1667, 0.5]], "relaxed_in": "r²SCAN", "starting_structure": "a calculated one from the Open Quantum Materials Database"}, "ground_state": {"method": "r²SCAN", "program": "dft", "energy_above_hull_meV_per_atom": 0, "magnetic_order": "none"}, "notes_on_the_results": {"notes": ["The free electrons' plasma energy is 4.68 eV (4.6 across c and 4.9 along c). The mean ε₁ first rises through zero at 0.78 eV, but with an ε₂ of 53 that is too damped to count as a plasmon. The lowest zero that is sharp, or has little loss, is the plasmon at 10.10 eV.", "Up to 8 eV, the mean ε₂ of the transitions between bands has a local peak of 54 at 2.2 eV. It is already over 1 at 0.3 eV, the lowest energy that is looked at, so no onset is given. A clear window, in which it stays under 1 just above the plasmon, is looked for only where the plasmon lies under 5 eV.", "At 633 nm, depending on the polarisation, it reflects 63% across c and 69% along c, a contrast of 7 points by the unrounded values.", "The absorption of a small sphere of it in water has no strong, clear peak between 0.5 and 5 eV, but rises to 38 μm² per μm³ by 5 eV. The sphere's plasmon needs ε₁ near −3.5 and a small ε₂.", "From 2.21 eV to 2.62 eV, ε₁ is negative for one polarisation and positive for another, and that is the widest of several such stretches. But to count as hyperbolic it has to be larger in size than ε₂ in both, and no such range is 0.05 eV wide. Within that stretch it comes nearest at 2.31 eV, where ε is 6.8 + 49i across c and −8.9 + 60i along c."]}, "run_times": {"this_property": ["r²SCAN single point with independent-particle optics (8 atoms, 640 k-points, 143 bands, k·p interpolation between the k-points): 97 s on 4 vCPUs (AMD EPYC)."]}}